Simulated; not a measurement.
{"formula": "Cs2TlCrI6", "space_group": "Fm-3m", "property": "band gap", "method": {"name": "HSE06, without phonons or spin–orbit coupling, but for the values that name the coupling", "program": "dft", "known_error": "In our tests on 44 magnetic insulators of 3d metals, HSE06 missed the measured gap, mostly an edge of absorption, by 0.7 eV on average, and was usually too wide."}, "notes": ["Whether the gap is direct is judged in the zone of the magnetic cell, which is twice as large as the crystal's primitive cell and folds its bands.", "That is with the moments along c, and is only an estimate, since a magnet's band edges may be other states in the two methods.", "The remaining notes are on the crystal's structure and ground state.", "r²SCAN+U+rVV10 can choose the wrong magnetic order, or give one to a crystal that really has none."], "caution": "The crystal's structure or ground state is in some doubt; see the notes after the results.", "structure": {"cell": {"a": 11.967}, "sites": [["Cs", "8c", 0.25, 0.25, 0.25], ["Tl", "4a", 0, 0, 0], ["Cr", "4b", 0.5, 0.5, 0.5], ["I", "24e", 0.2698, 0, 0]], "relaxed_in": "r²SCAN+U+rVV10 (U = 1 eV on Cr)", "starting_structure": "a calculated one from the Alexandria database"}, "values": {"band_gap_eV": 1.88, "gap_type": "indirect, but nearly direct", "least_direct_gap_eV": 1.9, "band_gap_with_spin_orbit_eV": 1.63, "sizes_of_the_largest_moments_within_atomic_spheres_μB": {"Cr": 3.26}}, "ground_state": {"method": "r²SCAN+U+rVV10", "program": "dft", "energy_above_hull_meV_per_atom": 33, "band_gap_eV": 1.43, "band_gap_with_spin_orbit_eV": 1.18, "magnetic_order": "antiferromagnetic"}, "notes_on_the_results": {"notes": ["The gap with spin–orbit coupling is HSE06's, less the 0.25 eV that the coupling takes from the gap in r²SCAN+U+rVV10 on this structure.", "The remaining notes are on the crystal's structure and ground state.", "In its magnetic order, a distortion strains the crystal by up to 0.2%, which is averaged out in the structure that is given.", "The ground state's band edges weren't searched for again with spin–orbit coupling, so its gap with that may be too wide."]}, "run_times": {"this_property": ["HSE06 single point with band energies (20 atoms, 16 k-points, bands at 2 k-points, spin-polarised): 68 s on 32 vCPUs (Intel Xeon).", "PBEsol+U single point (20 atoms, 4 k-points, spin-polarised): 15 s on 4 vCPUs (Intel Xeon).", "HSE06 single point (20 atoms, 16 k-points, spin-polarised): 77 s on 32 vCPUs (Intel Xeon).", "Together these used 78 vCPU-minutes."]}}